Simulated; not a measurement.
{"formula": "LiOsF6", "space_group": "R-3", "property": "altermagnetism and spin splitting", "method": {"name": "r²SCAN", "program": "dft", "known_error": "Its classing of a given order agreed with a second analysis for all 137 antiferromagnets in our tests, so it is as sure as the calculated order and structure."}, "notes": ["These values belong to the calculated collinear order, which may well not be the real one, and another order would have others.", "The values leave out spin–orbit coupling.", "The remaining notes are on the crystal's structure and ground state.", "With spin–orbit coupling a gap in r²SCAN is usually too narrow, so it needn't be nearer the real one than the gap without.", "The magnetic orders were compared without spin–orbit coupling, which is strong on Os, and can change which is lowest.", "r²SCAN can choose the wrong magnetic order, or give one to a crystal that really has none."], "caution": "The crystal's structure or ground state is in some doubt; see the notes after the results.", "values": {"is_altermagnet": false, "largest_spin_moment_within_a_sphere_μB": 1.41}, "structure": {"cell": {"a": 5.052, "c": 13.583}, "sites": [["Li", "3a", 0, 0, 0], ["Os", "3b", 0, 0, 0.5], ["F", "18f", 0.0117, 0.3822, 0.2471]], "relaxed_in": "r²SCAN", "starting_structure": "a calculated one from the Materials Project"}, "ground_state": {"method": "r²SCAN", "program": "dft", "energy_above_hull_meV_per_atom": 0, "magnetic_order": "antiferromagnetic"}, "notes_on_the_results": {"notes": ["In the calculated order, spins are opposed in 2/3 of the Os–Os pairs at 5.05 Å and in 2/3 at 5.39 Å. The real crystal's pattern can be another.", "It isn't an altermagnet, since a translation takes one spin's atoms to the other's, which makes the two spins' bands the same at every k-point. None of the orders that were searched is one.", "The remaining notes are on the crystal's structure and ground state.", "Without a U, the gap in r²SCAN of a compound with moments on an open d shell can be several times too narrow."]}}